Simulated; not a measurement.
{"formula": "Zn4MnTe5", "space_group": "I-4", "property": "band gap", "method": {"name": "HSE06, without phonons or spin–orbit coupling, but for the values that name the coupling", "program": "dft", "known_error": "In our tests on eight chalcogenides of divalent manganese, HSE06 missed the measured gap by 0.3 eV on average, and was about 1 eV too narrow in the one oxide."}, "notes": ["Whether the gap is direct is judged in the zone of the magnetic cell, which is twice as large as the crystal's primitive cell and folds its bands.", "Excitations within a partly filled d shell can absorb light far below this gap.", "That is with the moments along c, and is only an estimate, since a magnet's band edges may be other states in the two methods.", "The remaining notes are on the crystal's structure and ground state.", "r²SCAN+rVV10 can choose the wrong magnetic order, or give one to a crystal that really has none."], "caution": "The crystal's structure or ground state is in some doubt; see the notes after the results.", "structure": {"cell": {"a": 9.679, "c": 6.128}, "sites": [["Zn", "8g", 0.0999, 0.3022, 0.5005], ["Mn", "2a", 0, 0, 0], ["Te", "2c", 0, 0.5, 0.25], ["Te", "8g", 0.1025, 0.7964, 0.7428]], "relaxed_in": "r²SCAN+rVV10", "starting_structure": "a calculated one, made by putting other elements into a structure from the Materials Project or the Crystallography Open Database and relaxing it with the learned potential PET-OMat"}, "values": {"band_gap_eV": 2.54, "gap_type": "direct", "least_direct_gap_eV": 2.54, "band_gap_with_spin_orbit_eV": 2.31}, "ground_state": {"method": "r²SCAN+rVV10", "program": "dft", "energy_above_hull_meV_per_atom": 13, "band_gap_eV": 1.89, "band_gap_with_spin_orbit_eV": 1.66, "magnetic_order": "antiferromagnetic"}, "notes_on_the_results": {"notes": ["The gap with spin–orbit coupling is HSE06's, less the 0.23 eV that the coupling takes from the gap in r²SCAN+rVV10 on this structure.", "The remaining notes are on the crystal's structure and ground state.", "The ground state's band edges weren't searched for again with spin–orbit coupling, so its gap with that may be too wide."]}, "run_times": {"this_property": ["HSE06 single point with band energies (20 atoms, 16 k-points, bands at 1 k-point, spin-polarised): 43 s on 32 vCPUs (AMD EPYC)."]}}